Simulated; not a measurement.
{"formula": "CsLuAgTe3", "space_group": "Cmcm", "property": "optical response and colour of a metal", "method": {"name": "r²SCAN+rVV10", "program": "dft", "known_error": "In our tests on 21 metals, its reflectance near 633 nm missed the measured one by 4 percentage points in the median, but by 19 to 28 in copper, TiN and AuAl₂, and in an earlier test by 38 in VN."}, "notes": ["The spectrum is that of independent particles, without local fields or spin–orbit coupling. The free electrons' damping isn't calculated, but taken as 0.1 eV. The transitions between bands are smeared by 0.1 eV, and their lifetimes, which would smooth peaks and dips, are left out.", "A reflectance is a flat surface's at normal incidence, and the colour is that of its mirror reflection in daylight. They and ε are means over polarisations. The film is free-standing and has that mean ε, and the sunlight is AM1.5G. The sphere is far smaller than the wavelength, and a value for a range is a mean over photon energy. The dip is the lowest clear local minimum from 390 to 750 nm, and its place is only rough.", "The lowest plasmon is taken as the first energy at which ε₁ rises through zero with an ε₂ under 2, or under 5 if that zero is sharp. The strongest peak of energy loss can lie far higher. Over 8 eV ε₁ often grazes zero, so the plasmon can be many eV wide, and another zero could have counted. Its energy hasn't been tested against measurement."], "structure": {"cell": {"a": 4.187, "b": 17.36, "c": 11.302}, "sites": [["Cs", "4c", 0, 0.2484, 0.25], ["Ag", "4c", 0, 0.5394, 0.25], ["Lu", "4a", 0, 0, 0], ["Te", "4c", 0, 0.9334, 0.25], ["Te", "8f", 0, 0.3781, 0.5422]], "relaxed_in": "r²SCAN+rVV10", "starting_structure": "a calculated one from the Open Quantum Materials Database"}, "values": {"unscreened_plasma_energy_of_free_electrons_eV": 2.17, "least_unscreened_plasma_energy_over_polarisations_eV": 0.24, "polarisation_of_plasmon_and_onset": "along a", "lowest_plasmon_eV": 11.05, "interband_onset_eV": null, "reflectance_percent": {"450 nm": 24, "550 nm": 16, "633 nm": 10, "650 nm": 10}, "permittivity_at_633_nm": {"ε1": 3.6, "ε2": 0.77}, "dip_in_reflectance": {"wavelength_nm": 660, "reflectance_percent": 9}, "interband_ε2": {"0.5 eV": 16, "0.75 eV": 8.0, "1 eV": 5.0, "1.25 eV": 4.3, "1.5 eV": 2.4, "2 eV": 0.55, "3 eV": 3.3, "5 eV": 7.0}, "colour_CIELAB": {"L*": 46, "a*": -3, "b*": -16, "C*": 17}, "sunlight_absorbed_by_an_opaque_piece_percent": 71, "daylight_through_a_10_nm_film_percent": 90, "width_of_hyperbolic_range_eV": 0.63, "absorption_of_a_small_sphere_in_water_um2_per_um3": {"400 to 700 nm": 3.2, "700 to 1350 nm": 16}, "mean_interband_ε2_from_800_to_2500_nm": 6.5}, "ground_state": {"method": "r²SCAN+rVV10", "program": "dft", "energy_above_hull_meV_per_atom": 38, "magnetic_order": "none"}, "notes_on_the_results": {"notes": ["The free electrons' plasma energy is 2.17 eV (2.8 along a, 0.2 along b and 2.5 along c). The plasmon is given for light polarised along a, where the crystal conducts best. That polarisation's ε₁ first rises through zero at 1.64 eV, but with an ε₂ of 2.1 that is too damped to count as a plasmon. With such a loss a zero counts only if its width is under a fifth of its energy, and this one's width is 0.62 eV. The lowest zero that is sharp, or has little loss, is the plasmon at 11.05 eV. By axis, the lowest plasmons are: none under 8 eV (a zero at 1.64 eV is too damped) along a, none under 8 eV (a zero at 6.50 eV is too damped) along b and 1.40 eV along c.", "Up to 8 eV, the mean ε₂ of the transitions between bands has local peaks of 8.4 at 3.6 eV and 7.8 at 4.3 eV. For light polarised along a, the ε₂ of the transitions between bands is already over 1 at 0.3 eV, the lowest energy that is looked at, so no onset is given. But it falls under 1 higher up. Counting only energies below 5 eV, it stays there longest from 1.82 eV, and that stretch ends at 2.63 eV. A clear window, in which it stays under 1 just above the plasmon, is looked for only where the plasmon lies under 5 eV.", "At 633 nm, depending on the polarisation, it reflects 6% along a, 14% along b and 10% along c, a contrast of 7 points by the unrounded values.", "Between 0.5 and 5 eV, a small sphere of it in water absorbs with its most prominent peak at 1.18 eV, where its cross-section for each volume is 31 μm² per μm³ and ε is −3.3 + 1.7i for the polarisation that absorbs most. By 5 eV that cross-section has risen further, to 38. The sphere's plasmon needs ε₁ near −3.5 and a small ε₂.", "From 0.69 eV to 1.32 eV the crystal is hyperbolic: ε₁ is negative for one polarisation and positive for another, and in both larger in size than ε₂. The loss matters least at 0.92 eV, where ε is −3.8 + 9.0i along a, 9.7 + 3.4i along b and −11 + 3.9i along c. Its lower end is set by the negative ε₁, and just beyond it ε is −23 + 23i along c. Its upper end is set by the negative ε₁, and just beyond it ε is −0.99 + 1.1i along c."]}, "run_times": {"this_property": ["r²SCAN+rVV10 single point with independent-particle optics (12 atoms, 144 k-points, 221 bands, k·p interpolation between the k-points): 93 s on 16 vCPUs (Intel Xeon)."]}}